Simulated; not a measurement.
{"formula": "Sc5Co4Zn", "space_group": "P4/mmm", "property": "orbital make-up of the electronic states", "method": {"name": "r²SCAN, with Löwdin's projections of the states", "program": "our DFT code", "known_error": "In our tests on 61 crystals, our DFT code and VASP agreed within 0.05 eV on a centre and 1 point on a share nine times in ten, but another choice of orbitals often changes a share by 10 to 60% of itself, and typically moves a centre by 0.1 eV, or by 0.3 for an early metal's d and 0.7 for a metal's p."}, "notes": ["Our DFT code projects the states on free atoms' orbitals, made orthogonal by Löwdin's method, and our own script averages over energy, so counts and shares are approximate.", "A shell's centre is the mean energy of the middle 80% of its filled states, over all its element's atoms, and its marks are the means around their 10% and 90% points. Its count includes its share of the bonds, so a formally empty shell has one too.", "In our tests against measurement (in arXiv:1505.05245 and arXiv:2007.11150), r²SCAN put the d states of Zn and Cd 1.6 to 3.2 eV too high.", "Energies are from the Fermi level, and states are counted down to −12 eV, or −17 for Sc 3d and Zn 3d. A shell may have gaps between its marks, so its centre is a mean and needn't be a level. Weight in a distant band can pull a mark far out, and the centre too.", "Densities of states are of both spins, and are converged to about 5%, except beside narrow peaks and in dips. Those at the Fermi level are averaged over about 0.1 eV, so beside a steep edge they take in its tail.", "The rest of the states lies in shells that aren't named, such as most elements' outer s, or in no orbital, as between the atoms. Most metals' empty p shells aren't projected on, so their neighbours' counts and shares take in part of that weight.", "The d shell of Sc is wide enough to take in part of the neighbours' states, so its weight in the filled states and at the Fermi level can be too high.", "The remaining notes are on the crystal's structure and ground state.", "r²SCAN puts the magnetic metals Cr, Fe and Co too low in energy beside many of their compounds, so one that has been made can seem unstable, most of all where that element is among its competing phases.", "r²SCAN can give a metal moments that are too large, or that the real one lacks, and can choose the wrong order."], "values": {"filled_shells": {"Sc 3d": {"electrons_per_atom": 2.0, "centre_eV": -1.63, "lower_mark_eV": -3.4, "upper_mark_eV": -0.5}, "Co 3d": {"electrons_per_atom": 7.9, "centre_eV": -1.67, "lower_mark_eV": -2.8, "upper_mark_eV": -0.7}, "Zn 3d": {"electrons_per_atom": 9.9, "centre_eV": -7.24, "lower_mark_eV": -7.4, "upper_mark_eV": -7.1}}, "states_at_the_fermi_level_per_eV_per_atom": 0.42, "mean_states_per_eV_per_atom_in_ranges_from_the_fermi_level": {"−1.5 to 0 eV": 1.41, "−0.3 to 0 eV": 0.45, "0 to 0.3 eV": 0.34, "0 to 1.5 eV": 0.43}, "shares_at_the_fermi_level_percent": {"Sc 3d": 47, "Co 3d": 14, "the rest": 39}, "states_at_the_fermi_level_per_eV_per_atom_of_its_element": {"Sc 3d": 0.39, "Co 3d": 0.15, "Zn 3d": 0.013}}, "structure": {"cell": {"a": 3.167, "c": 16.107}, "sites": [["Sc", "1a", 0, 0, 0], ["Sc", "2g", 0, 0, 0.193], ["Sc", "2g", 0, 0, 0.3856], ["Co", "2h", 0.5, 0.5, 0.0973], ["Co", "2h", 0.5, 0.5, 0.2938], ["Zn", "1d", 0.5, 0.5, 0.5]], "relaxed_in": "r²SCAN", "starting_structure": "a calculated one from the Open Quantum Materials Database"}, "ground_state": {"method": "r²SCAN", "program": "our DFT code", "energy_above_hull_meV_per_atom": 4, "magnetic_order": "antiferromagnetic"}, "notes_on_the_results": {"notes": ["Within 1.5 eV of the Fermi level the density of states, per eV and atom and averaged over about 0.1 eV, is highest (2.15) at −1.35 eV. It stays above half of that from −2.78 to −0.48 eV, which reaches beyond those 1.5 eV. Within 1.5 eV of the Fermi level it is lowest (0.31) at +0.60 eV."]}, "run_times": {"this_property": ["Our DFT code, r²SCAN single point with density of states (20 atoms, 363 k-points, 1,323-point k-mesh for the density of states, spin-polarised): 78 s on 16 vCPUs (AMD EPYC)."]}}